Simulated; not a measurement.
{"formula": "La2YS3", "space_group": "I4/mmm", "property": "Bader charges", "method": {"name": "r²SCAN, with Bader's analysis of the density", "program": "our DFT code", "known_error": "In our tests on over 100 crystals, our DFT code's and VASP's mean charges of an element differed by 0.01 e in the median, and by about 0.3 e at most, in perchlorates, where our DFT code's match a calculation with all the electrons."}, "notes": ["A Bader charge is not an oxidation state: in a salt it's usually smaller, and in an alloy it also counts how the atoms share the space.", "Our own script averages the atoms' charges, and gives any maximum of the density on a bond between two like atoms of a non-metal or metalloid to those atoms.", "Electrons between the atoms, as in an electride, count as an atom's unless the density has a maximum there."], "caution": "The crystal's structure or ground state is in some doubt; see the notes after the results.", "values": {"mean_charges_e": {"La": 1.54, "Y": 1.79, "S": -1.62}, "mean_basin_volumes_Å3": {"La": 22.2, "Y": 16.4, "S": 27.9}}, "structure": {"cell": {"a": 4.091, "c": 17.279}, "sites": [["La", "4e", 0, 0, 0.3313], ["Y", "2a", 0, 0, 0], ["S", "2b", 0, 0, 0.5], ["S", "4e", 0, 0, 0.1598]], "relaxed_in": "r²SCAN", "starting_structure": "a calculated one from the Alexandria database"}, "ground_state": {"method": "r²SCAN", "program": "our DFT code", "energy_above_hull_meV_per_atom": 30, "magnetic_order": "none"}, "notes_on_the_results": {"notes": ["The remaining notes are on the crystal's structure and ground state.", "Another structure of this formula, one from OQMD in space group P-3m1, lies 27 meV per atom below the crystal."]}, "run_times": {"this_property": ["Our DFT code, r²SCAN single point with Bader charges (6 atoms, 576 k-points): 12 s on 4 vCPUs (AMD EPYC)."]}}